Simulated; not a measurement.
{"formula": "Ge2Sb2Se5", "space_group": "P-3m1", "property": "large polarons", "method": {"name": "r²SCAN+rVV10, by Fröhlich's model and Feynman's solution of it, from the band masses, the Born charges and the vibrations at Γ, with the response to a field in r²SCAN", "program": "dft", "known_error": "In our tests on six simple semiconductors and halides, the electrons' coupling lay within 20% of the value that follows from measurements in five (listed by Devreese, arXiv:cond-mat/0004497) and was half of it in CuCl (whose measured phonon we took from memory), and holes, edges of d or f bands and compounds of Pb, Bi or Po weren't tested."}, "notes": ["The values leave out spin–orbit coupling."], "caution": "Some of these results are doubtful; see the notes after them.", "values": {"electron_frohlich_coupling": null, "electron_polaron_binding_meV": null, "electron_polaron_mass_m_e": null, "hole_frohlich_coupling": null, "hole_polaron_binding_meV": null, "hole_polaron_mass_m_e": null, "mean_longitudinal_polar_phonon_meV": null}, "structure": {"cell": {"a": 3.997, "c": 16.174}, "sites": [["Ge", "2d", "1/3", "2/3", 0.0998], ["Sb", "2c", 0, 0, 0.3156], ["Se", "1a", 0, 0, 0], ["Se", "2d", "1/3", "2/3", 0.4114], ["Se", "2d", "1/3", "2/3", 0.8027]], "relaxed_in": "r²SCAN+rVV10", "starting_structure": "a calculated one, made by putting other elements into a structure from the Materials Project or the Crystallography Open Database and relaxing it with the learned potential PET-OMat"}, "ground_state": {"method": "r²SCAN+rVV10", "program": "dft", "energy_above_hull_meV_per_atom": 41, "magnetic_order": "none"}, "notes_on_the_results": {"notes": ["A vibration at Γ is imaginary, at 61i cm⁻¹, so the crystal would distort. That vibration's kinetic energy is 50% Ge and 43% Se. The model can't be solved with that vibration. ε∞, which doesn't depend on the vibrations, is 28.04.", "The remaining notes are on the crystal's structure and ground state.", "In r²SCAN+rVV10, a gap as narrow as this crystal's is often half the real one, or less."]}, "run_times": {"this_property": ["r²SCAN+rVV10 finite-difference Γ-point phonons with their ground state (9 atoms, 225 k-points): 3.9 min on 4 vCPUs (Intel Xeon Platinum 8488C).", "r²SCAN DFPT permittivity and Born charges with their ground state (9 atoms, 225 k-points, 3,528-point k-mesh for the density and further k-points of its own for the field's response): 84 s on 16 vCPUs (Intel Xeon 6975P-C).", "r²SCAN+rVV10 single point with band energies (9 atoms, 144 k-points, bands at 56 k-points): 7 s on 16 vCPUs (AMD EPYC).", "r²SCAN+rVV10 single point with band energies, 3 runs (9 atoms, 144 k-points): from 10 s (bands at 7 k-points) to 14 s (bands at 15 k-points) on 4 vCPUs (AMD EPYC), summing to 34 s.", "Together these used 42 vCPU-minutes."]}}